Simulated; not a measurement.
{"formula": "NiF2", "space_group": "P4_2/mnm", "property": "the elastic constants, and the bulk, shear and Young's moduli", "method": {"name": "small strains, starting from the crystal as relaxed in optB86b-vdW", "program": "VASP 6.6.1", "run_in": "optB86b-vdW", "as_run": ["VASP strained the relaxed crystal, in optB86b-vdW."], "in_general": "The cell is strained slightly along each independent direction, its atoms are relaxed, and the elastic constants are read from the stresses, in the ground state's own method and magnetic order. The moduli are Hill's means for a dense polycrystal at 0 K. They say how a perfect crystal gives at first, and nothing of when it yields or breaks. Our DFT code, VASP or ABINIT gives the forces and stresses, and our own scripts fit the constants to them. Outside our DFT code they also relax the atoms, and they correct VASP's stress for its cutoff."}, "notes": ["VASP strained the relaxed crystal, in optB86b-vdW."], "caution": "Some of these results are doubtful; see the notes after them.", "structure": {"cell": {"a": 4.662, "c": 3.08}, "sites": [["Ni", "2a", 0, 0, 0], ["F", "4f", 0.3029, 0.3029, 0]], "relaxed_in": "optB86b-vdW", "starting_structure": "a measured one from the Crystallography Open Database"}, "values": {"bulk_modulus_in_GPa": 118, "shear_modulus_in_GPa": 36, "Young's_modulus_in_GPa": 98}, "notes_on_the_results": {"notes": ["Elastic constants in GPa (atoms relaxed under strains of about 1%, x along a and y in the plane of a and b): C₁₁ = 133, C₁₂ = 116, C₁₃ = 91.7, C₃₃ = 208, C₄₄ = 39.4, C₆₆ = 94.9.", "A polycrystal, by Hill's mean: bulk modulus 118 GPa, shear modulus 35.9 GPa, Young's modulus 97.7 GPa, Poisson's ratio 0.36. The crystal is so anisotropic that the mean is only a rough guide, since Reuss's and Voigt's bounds put the shear modulus between 25.3 and 46.4 GPa."]}, "run_times": {"this_calculation": ["The learned potential PET-OMat, finite-difference Hessian to precondition DFT's relaxation, 5 runs (6 atoms): 8 to 9 s each on 4 vCPUs (AMD EPYC), summing to 42 s.", "VASP, optB86b-vdW relaxation in a fixed cell for the elastic constants, 5 runs (6 atoms, 300 k-points, spin-polarised): from 90 s (2 steps) to 4.1 min (3 steps) on 16 vCPUs, summing to 15 min.", "Together these used 4.1 vCPU-hours."]}}